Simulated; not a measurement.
{"formula": "Ba3Sb4", "space_group": "Fdd2", "property": "surface energy and band edges", "of": {"face": "(1 0 0)", "termination": "2 Sb, with 3 Ba at 1.42 Å beneath it as cut"}, "method": {"name": "r²SCAN+rVV10 on a slab, with HSE06 for the band edges that are marked so", "program": "dft", "known_error": "In our tests on ten faces, ionisation energies were on average 0.4 eV off in HSE06 and 0.8 in r²SCAN, and up to 1.1 and 1.7 too low (MgO), and seven faces' affinities 0.3 and 0.4 eV off on average, and up to 0.9 and 1.2; the surface energy is untested."}, "notes": ["The band edges are the crystal's own, and leave out the face's states in the gap.", "The cut breaks 12.0 Ba–Sb (3.53 to 3.61 Å) and 3.0 Sb–Sb (2.84 Å) bonds per nm², for the two new faces together.", "The slab is bare and stoichiometric. A learned potential (PET-OMat) chose its cut and starting positions, from which r²SCAN+rVV10 relaxed it, with its middle held. A reconstruction may have been missed.", "The values leave out spin–orbit coupling.", "The remaining notes are on the crystal's structure and ground state.", "Without spin–orbit coupling, a narrow gap in r²SCAN+rVV10 of a compound of Sb, Te, Hg or Tl can be too wide as well as too narrow."], "caution": "Some of these results are doubtful; see the notes after them.", "structure": {"cell": {"a": 16.561, "b": 20.052, "c": 6.666}, "sites": [["Ba", "8a", 0, 0, 0], ["Ba", "16b", 0.0033, 0.1664, 0.47], ["Sb", "16b", 0.0837, 0.3311, 0.4737], ["Sb", "16b", 0.0881, 0.496, 0.0035]], "relaxed_in": "r²SCAN+rVV10", "starting_structure": "a calculated one, made by putting other elements into a structure from the Materials Project or the Crystallography Open Database and relaxing it with the learned potential PET-OMat", "slab": {"atoms": 42, "thickness_A": 24.8, "surface_cell": {"a": 6.67, "b": 10.57, "gamma": 108.4}}}, "values": {"surface_energy_J_per_m2": 0.52, "ionisation_energy_eV": 3.74, "electron_affinity_eV": 3.17, "ionisation_energy_hse06_eV": 3.84, "electron_affinity_hse06_eV": 3.02, "gap_at_face_eV": 0.24, "filled_surface_states_above_valence_top_eV": 0.34, "tensile_surface_stress_averaged_over_directions_N_per_m": -0.6, "outer_atoms_move_out_from_slab_middle_A": {"Sb": {"least": -1.66, "greatest": -0.15}}}, "ground_state": {"method": "r²SCAN+rVV10", "program": "dft", "energy_above_hull_meV_per_atom": 0, "magnetic_order": "none"}, "notes_on_the_results": {"notes": ["Relaxing forms new Sb–Sb bonds of 2.85 Å in place of severed ones.", "It moves Sb atoms by up to 1.8 Å, so the values are of a face that has rearranged, and may no longer end as it was cut."]}, "run_times": {"this_property": ["The learned potential PET-OMat, first guess at the structure, which DFT may not use (14 atoms): 9 s on 4 vCPUs (AMD EPYC).", "The learned potential PET-OMat, screening and relaxations of candidate slabs, 3 runs (at most 128 atoms): from 77 s (1 face) to 5.8 min (16 faces) on 16 vCPUs, summing to 8.5 min.", "r²SCAN+rVV10 relaxation in a fixed cell, 10 runs (cell with vacuum): from 51 s (28 atoms, 12 k-points, 7 steps) to 6.8 min (84 atoms, 10 k-points, 10 steps) on 16 vCPUs, summing to 34 min.", "r²SCAN+rVV10 single point, 21 runs: from 19 s (28 atoms, 6 k-points, cell with vacuum) to 7.6 min (84 atoms, 27 k-points, cell with vacuum) on 16 vCPUs, summing to 44 min.", "r²SCAN+rVV10 single point (14 atoms, 75 k-points): 30 s on 4 vCPUs (AMD EPYC).", "r²SCAN+rVV10 single point with band energies, 4 runs (cell with vacuum): from 1.8 min (42 atoms, 15 k-points, bands at 17 k-points) to 12 min (84 atoms, 27 k-points, bands at 11 k-points) on 16 vCPUs, summing to 30 min.", "r²SCAN+rVV10 single point with band energies (14 atoms, 45 k-points, bands at 1 k-point): 29 s on 4 vCPUs (AMD EPYC).", "HSE06 single point with band energies (14 atoms, 45 k-points, bands at 1 k-point): 22 s on 32 vCPUs (AMD EPYC).", "HSE06 single point with band energies (14 atoms, 45 k-points, bands at 1 k-point): 52 s on 32 vCPUs (AMD EPYC).", "HSE06 single point, 4 runs (cell with vacuum): from 91 s (28 atoms, 6 k-points) to 9.2 min (56 atoms, 4 k-points) on 16 vCPUs (AMD EPYC), summing to 18 min.", "Together these used 37 vCPU-hours.", "These runs were for 5 cuts of its faces together."]}}